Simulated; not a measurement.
{"formula": "MgWB4", "space_group": "Immm", "property": "plasma frequency and Fermi velocity", "method": {"name": "r²SCAN", "program": "The DFT code and BoltzTraP2 26.3.1", "known_error": "In our tests on 28 metals, its plasma frequencies missed the measured ones by 13% in the median and were mostly too high, most of all in the magnets Fe and FeSn, at 1.7 and 2.6 times the measured."}, "notes": ["BoltzTraP2 interpolated the bands from 4508 irreducible k-points. The sums over the Fermi surface are at 300 K, without spin–orbit coupling. The plasma frequency is Drude's, unscreened. All electrons are taken to have one mean free path λ, which isn't calculated. Correlations that make electrons heavier are left out."], "values": {"plasma_frequency_eV": 4.42, "rms_fermi_velocity_1e5_m_per_s": 6.0, "resistivity_times_mean_free_path_1e-16_ohm_m2": 16.6, "lowest_plasma_frequency_eV": 3.13, "highest_plasma_frequency_eV": 4.98, "resistivity_times_mean_free_path_along_best_axis_1e-16_ohm_m2": 13.3, "resistivity_times_mean_free_path_along_worst_axis_1e-16_ohm_m2": 29.1}, "structure": {"cell": {"a": 3.021, "b": 5.265, "c": 6.624}, "sites": [["Mg", "2a", 0, 0, 0], ["W", "2c", 0.5, 0.5, 0], ["B", "8l", 0, 0.3378, 0.253]], "relaxed_in": "r²SCAN", "starting_structure": "a calculated one from the Open Quantum Materials Database"}, "ground_state": {"method": "r²SCAN", "program": "dft", "energy_above_hull_meV_per_atom": 14, "magnetic_order": "none"}, "notes_on_the_results": {"notes": ["The plasma frequency is 4.98 eV along b, 4.89 along c and 3.13 along a, with a root mean square of 4.42. On their own k-mesh, these sums have 0.18 states per eV and atom at the Fermi level.", "The resistivity times λ is 13.3 × 10⁻¹⁶ Ω m² along c, 14.0 along b and 29.1 along a, with a harmonic mean of 16.6."]}, "run_times": {"this_property": ["r²SCAN single point with band energies, 4 runs (6 atoms, 864 k-points): from 10 s (bands at 244 k-points) to 12 s (bands at 320 k-points) on 4 vCPUs (AMD EPYC), summing to 44 s.", "r²SCAN single point with band energies, 4 runs (6 atoms, 864 k-points): from 6 s (bands at 1,718 k-points) to 9 s (bands at 2,254 k-points) on 16 vCPUs (AMD EPYC), summing to 31 s.", "BoltzTraP2, band interpolation and Boltzmann transport, 3 runs (6 atoms, 3 bands): from 6 s (645 irreducible k-points) to 17 s (1,718 irreducible k-points) on 4 vCPUs (AMD EPYC), summing to 30 s.", "BoltzTraP2, band interpolation and Boltzmann transport (6 atoms, 3 bands, 4,508 irreducible k-points): 66 s on 32 vCPUs (AMD EPYC).", "Together these used 48 vCPU-minutes."]}}